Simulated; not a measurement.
{"formula": "CrP5O15", "space_group": "P2_1/m", "property": "magnetic ground state among collinear orders", "method": {"name": "r²SCAN+U+rVV10 (U = 1 eV on Cr)", "program": "dft", "known_error": "On oxides and halides with a U in our tests, it told rightly whether a magnet has a net moment or is an antiferromagnet in 158 of 184, missed measured ordered moments by 0.3 μB on average, and gave an order to 10 of 11 that really have none. Its competing phases and elements may have used any of our builds. Put on one zero, their energies agreed within 0.13 meV per atom in nine of ten, but about one magnetic run in fifty ended in another state."}, "notes": ["The moments are spins alone, and a site's is that within a sphere whose radius is about 0.4 of its atom's shortest bond.", "A label such as O1 counts that element's sites, in the structure's order."], "caution": "Some of these results are doubtful; see the notes after them.", "values": {"magnetic_order": "ferrimagnetic", "kind_of_order_is_decided_in_this_method": false, "net_moment_μB_per_formula_unit": 1.0, "magnetisation_T": 0.041, "site_moments_μB": {"Cr": [1.86, -1.86], "O1": 0.39, "O3": 0.34, "O4": [0.07, -0.07], "O7": [0.05, -0.05]}, "list_of_orders": [{"order": "the ground state's order (spins opposed in none of the Cr–Cr pairs at 5.02 Å, all at 6.68 Å and none at 8.66 Å)", "energy_meV_per_magnetic_atom": -0.8}, {"order": "parallel spins", "energy_meV_per_magnetic_atom": 0}, {"order": "spins opposed in none of the Cr–Cr pairs at 5.02 Å, none at 6.68 Å and all at 8.66 Å", "energy_meV_per_magnetic_atom": 0.1}, {"order": "spins opposed in all of the Cr–Cr pairs at 5.02 Å, none at 6.68 Å and none at 8.66 Å", "energy_meV_per_magnetic_atom": 1.5}]}, "structure": {"cell": {"a": 5.022, "b": 13.369, "c": 8.662, "beta": 102.58}, "sites": [["Cr", "2a", 0, 0, 0], ["P", "2e", -0.0541, 0.25, 0.5128], ["P", "4f", 0.1658, 0.572, 0.6851], ["P", "4f", 0.5055, 0.6396, 0.9858], ["O", "2e", 0.1291, 0.25, 0.6749], ["O", "2e", 0.5511, 0.25, 0.9646], ["O", "2e", 0.6591, 0.25, 0.5365], ["O", "4f", -0.0196, 0.532, 0.7901], ["O", "4f", 0.0125, 0.16, 0.4089], ["O", "4f", 0.1914, 0.1227, 0.9769], ["O", "4f", 0.286, 0.5011, 0.5931], ["O", "4f", 0.3422, 0.5711, 0.066], ["O", "4f", 0.3976, 0.6392, 0.8011]], "relaxed_in": "r²SCAN+U+rVV10 (U = 1 eV on Cr)", "starting_structure": "a calculated one from the Materials Project"}, "ground_state": {"method": "r²SCAN+U+rVV10", "program": "dft", "energy_above_hull_meV_per_atom": 117}, "notes_on_the_results": {"notes": ["By their coarse meshes of k-points, the list's energies can be several meV off.", "The crystal's relaxation moved far from the starting structure.", "The magnetic order is undecided, since the lowest states are too close to rank with confidence. One of them has a net moment of 3.0 μB per formula unit, and the values are for another. Spins are parallel out to 5.02 Å, and opposed in all of the Cr–Cr pairs at 6.68 Å and in all at 8.36 Å.", "This is the lowest state found from 13 collinear starts. The list's distances and energies, per Cr, are from rougher runs with fewer k-points, on the structure relaxed from parallel spins. With the full k-points, and relaxed only where that promised a gain, this state lies 0.8 meV per Cr below parallel spins. Relaxing this order promised next to no gain, so its structure is the one to which the parallel start relaxed. In the rougher runs, an opposed order at +1.5 meV per Cr has a gap in r²SCAN+U+rVV10 that is 0.11 eV wider than parallel spins'. The list leaves out further states, from +1.6 up.", "The electrons with a U may settle in several states, and this is the lowest that a search found in this cell.", "In our tests on oxides of tetravalent or pentavalent Cr, so narrow a gap in r²SCAN with a U was typically a quarter of HSE06's. So it may be several times too narrow, though the only one that we could set against measurement was too wide."]}}